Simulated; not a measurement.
{"formula": "LuFeO3", "space_group": "Pnma", "property": "orbital make-up of the electronic states", "method": {"name": "r²SCAN+U (U = 2.5 eV on Fe), with Löwdin's projections of the states", "program": "our DFT code", "known_error": "In our tests on eleven compounds of Cr to Ni, VASP's U, which acts on other orbitals than our DFT code's, gave the d states 1 to 9 points more of the valence edge, in one made the lowest empty state another band's, and moved the d states' centre up by up to 0.4 eV and the anion's p down by up to 0.6 in the five where those were compared, while another choice of orbitals often changes a share by 10 to 60% of itself."}, "notes": ["Our DFT code projects the states on free atoms' orbitals, made orthogonal by Löwdin's method, and our own script averages over energy, so counts and shares are approximate.", "A shell's centre is the mean energy of the middle 80% of its filled states, over all its element's atoms, and its marks are the means around their 10% and 90% points. Its count includes its share of the bonds, so a formally empty shell has one too.", "What a shell has below the lowest energy that is counted, as in the 2s bands of N, O and F, is left out, so its count can be short.", "Energies are from the valence-band top, and states are counted down to −12 eV. A shell may have gaps between its marks, so its centre is a mean and needn't be a level. Weight in a distant band can pull a mark far out, and the centre too.", "The U lowers the filled states of the shell that it acts on and raises the empty ones, so these figures depend on its size.", "The shares of the highest filled and the lowest empty state are means over any states that are degenerate with them. Those within 0.3 eV can differ, since a flatter band nearby can outweigh that state.", "The rest of the states lies in shells that aren't named, such as most elements' outer s, or in no orbital, as between the atoms. Most metals' empty p shells aren't projected on, so their neighbours' counts and shares take in part of that weight.", "The d shell of Lu is wide enough to take in part of the neighbours' states, so its weight in the filled states can be too high.", "r²SCAN puts Lu's filled 4f levels too high, so their centre is too shallow.", "These states are calculated without spin–orbit coupling, which would split Lu 4f.", "The remaining notes are on the crystal's structure and ground state.", "In our tests on oxides, the gap in r²SCAN with a U missed measured ones by 0.5 eV on average, and was about as often too wide as too narrow.", "r²SCAN+U can choose the wrong magnetic order, or give one to a crystal that really has none."], "values": {"filled_shells": {"Lu 5d": {"electrons_per_atom": 1.2, "centre_eV": -3.19, "lower_mark_eV": -5.5, "upper_mark_eV": -1.2}, "Lu 4f": {"electrons_per_atom": 14.0, "centre_eV": -2.21, "lower_mark_eV": -2.6, "upper_mark_eV": -1.7}, "Fe 3d": {"electrons_per_atom": 5.7, "centre_eV": -5.42, "lower_mark_eV": -6.5, "upper_mark_eV": -1.5}, "O 2p": {"electrons_per_atom": 5.1, "centre_eV": -2.55, "lower_mark_eV": -5.2, "upper_mark_eV": -0.6}}, "shares_within_0.3_eV_of_the_valence_band_top_percent": {"O 2p": 74, "Fe 3d": 19, "Lu 5d": 2, "Lu 4f": 2, "the rest": 4}, "shares_within_0.3_eV_of_the_conduction_band_bottom_percent": {"Fe 3d": 88, "O 2p": 8, "Lu 5d": 2, "the rest": 1}, "shares_of_the_highest_filled_state_percent": {"O 2p": 75, "Fe 3d": 19, "Lu 5d": 2, "the rest": 4}, "shares_of_the_lowest_empty_state_percent": {"Fe 3d": 87, "O 2p": 6, "Lu 5d": 6, "the rest": 2}}, "structure": {"cell": {"a": 5.553, "b": 7.588, "c": 5.204}, "sites": [["Lu", "4c", 0.0717, 0.25, 0.478], ["Fe", "4a", 0, 0, 0], ["O", "4c", 0.4519, 0.25, 0.6244], ["O", "8d", 0.1933, 0.5633, 0.6896]], "relaxed_in": "r²SCAN+U (U = 2.5 eV on Fe)", "starting_structure": "a measured one from the Crystallography Open Database"}, "ground_state": {"method": "r²SCAN+U", "program": "our DFT code", "energy_above_hull_meV_per_atom": 0, "magnetic_order": "antiferromagnetic"}, "run_times": {"this_property": ["Our DFT code, r²SCAN+U single point with density of states (20 atoms, 100 k-points, 880-point k-mesh for the density of states, spin-polarised): 2.4 min on 16 vCPUs (AMD EPYC)."]}}